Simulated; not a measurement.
{"property": "capture of carriers at a defect's level", "host": "α-Al₂O₃", "formula": "Al2O3", "space_group": "R-3c", "defect": "Re on a site of Al", "symbol": "Re_Al", "level": "(+1/0)", "series": ["Capture at the levels of Re_Al in α-Al₂O₃", "Capture at the (+1/0) level of Re_Al in α-Al₂O₃, alone and with a neighbouring defect", "Capture at the (+1/0) level of defects on a site of Al in α-Al₂O₃", "Capture at the (+1/0) level of Re on a cation's site, in several hosts"], "method": "Every value is calculated by DFT, and not measured, in our plane-wave PAW DFT code. Each is under its method's name: the screened hybrid HSE06; DD-r²SCAN, which is r²SCAN with a share of 1/ε∞ = 0.322 of unscreened exact exchange; the middle-range hybrid HISS; or plain r²SCAN, whose gap is too narrow. The cell has 190 sites, on r²SCAN's lattice, with one mean-value k-point and smooth cutoffs centred on 510 eV (HSE06 and HISS) and 540 eV (DD-r²SCAN and r²SCAN). Each charge's start came from a search of many sites, shapes and spins in r²SCAN and HSE06. HSE06 relaxed those starts. To find two states that a downhill path joins, one charge's structure is then given the other charge and relaxed. Each method relaxed both states at those spins, and followed each along the line through the minima, with closed shells kept unpolarised. Lower electronic states were searched for at both minima's structures, and not at the other points. The points take a looser SCF tolerance than the default, which moved a test's energy by under 0.2 meV. Where the carrier leaves its orbital on the defect, the difference of the two curves is extended as a straight line. Levels have Kumagai and Oba's correction (Phys. Rev. B 89, 195205), and count from that method's own band edges. The ions beyond the cell are added, as a second vibration that a point charge displaces, to the relaxation energies, Huang–Rhys factors, light, barriers and cross-sections. Cross-sections follow Alkauskas, Yan and Van de Walle (Phys. Rev. B 90, 075202), on each method's anharmonic curves. All take HSE06's electron–phonon coupling with the bands within 26 meV of the edge, uncorrected for the cell's charge, and a point charge's Sommerfeld factor at HSE06's harmonic mean mass. That analysis is by our own code. There is no spin–orbit coupling, dispersion term, vibrational entropy or narrowing of the gap by vibrations.", "lab_check": {"result": "This kind missed most of the marks that were set before it was compared with measurements. Only its levels passed. The figures are HSE06's, mostly for Si, Ge and GaN, and no gate oxide or silicon nitride was checked.", "levels": "Passed in HSE06 and DD-r²SCAN, and missed in the other two. 55 of 57 were found, and missed by 0.13 eV on average (10% of the gap), and by up to 0.67. DD-r²SCAN's missed by 0.13, HISS's by 0.18 and r²SCAN's by 0.28. Differences within a host missed by 0.14 eV, which is 90% of their mean size, though those over 0.2 eV had the right sign in 93% of pairs. The only three in oxides (Ga₂O₃ and ZnO) were all about 0.4 eV too shallow (34 to 71% of their depth). HSE06's gaps of GaN and AlN are 8% too narrow, and the other hybrids' 5 to 16% too wide. Oxides' gaps may be further off.", "relaxation_energies": "Missed. 20 were too large by 0.17 eV on average (53% of the measured mean), as an offset and not a factor, and the other hybrids' were larger still. In GaN about 0.07 eV of that comes from how the measured ones are defined. Changes within a host were good to 28%, and those over 0.1 eV had the right sign in 96% of pairs. Ten phonon energies were 37% too low, largely as they leave out the ions beyond the cell.", "light": "Missed. All 16 energies were too low, by 0.45 eV on average (17%; DD-r²SCAN's missed by 12% and HISS's by 11%) and by up to 1.3 in ZnO, though changes over 0.2 eV within a host all had the right sign. Ten widths in GaN were within 11% on average, but their order was unreliable.", "cross_sections": "Missed badly. 30 of 44 got a value. The 16 that release under three times their relaxation energy were off by a median factor of 10, and by up to 10⁵. The other 14 were off by a median factor of about 6,000, and by up to 10¹⁰ or more, nearly all too low, as were all 7 at attractive centres.", "barriers": "Missed. The cross-sections' own had a value for only 11, which missed by 0.02 eV on average, or as much as their size. Of the 16 classical barriers on the curves, 8 were under 0.1 eV, and the rest were 0.12 to 2.3 eV. So a high barrier or a small cross-section here doesn't show that the real capture is slow."}, "known_error": "A random sample, of 69 levels of 25 defects, was repeated in HSE06 in a cell about twice as large, at one k-point. In gaps over 2 eV the levels moved by 0.3% of the gap on average, the relaxation energies by 1.5% of their mean and the barriers by 5% of theirs. In narrower gaps those were 1.3%, 7% and 27%, the last mostly in a few cases. Cross-sections typically moved under twofold, but at worst by over 10⁵ (in Ge). By the later, fuller set of those repeats, about one in nine distances between the minima, and one in seven Huang–Rhys factors, moved by 10% or more. Searching 26 crossings in all coordinates changed their barriers by about 20% of their mean, and lowered 5 by over 0.1 eV. In a small cell, VASP's HSE06 repeated 172 sums of the two relaxation energies to 0.3% of their mean in the wider gaps, and to 0.5% in the narrower. In one more it ended in another electronic state, and was 55% higher. A barrier that rests on an extended curve is rough. Searching 47 defects again, with three times the random moves, found a state that was over 0.1 eV lower at 5 of their 154 stable charges (3%), all in oxides.", "definitions": "Q is the mass-weighted distance along the straight line from the higher charge's minimum (x = 0) to the lower's (x = 1). A charge's relaxation energy is its energy at the other's structure above its own minimum. Its phonon energy is from the cell's curvature along Q about that minimum, and its Huang–Rhys factor counts the phonons in its relaxation. A barrier on the curves is the least classical energy at which the two states meet, with the carrier at its band's edge. Tunnelling or a crossing off the line can make a real activation energy far lower, and a repulsive centre's field adds to it. Marcus's is (released − λ)²/4λ, for the mean relaxation energy λ, where the two are within twofold. A capture is inverted if it releases more than the final charge's relaxation energy. Light's energies are vertical ones, between the level and that band's edge. They're given where they lie in the gap and both charges keep the carrier on the defect, and don't show that it glows. A width is at half height, for a Gaussian. It takes one vibration along the line for all those in the cell, and so is narrower than they would give wherever soft and stiff ones both take part. A cross-section is for direct capture by many phonons alone, into one final structure, and is the coefficient over √(3kT/m), with the density-of-states mass. It leaves out capture through excited or hydrogen-like states, other vibrations, Auger capture and light, so a real one can be far larger. The carrier is taken to be in its band, though many oxides trap holes by themselves. A host's atom between the sites, with an empty site beside it, has sometimes just swung aside by about 1 Å, with its bonds whole. A small v is a vacancy.", "band_gap_eV": {"HSE06": 8.11, "DD-r²SCAN": 10.15, "HISS": 9.45, "r²SCAN": 7.15}, "level_above_valence_band_eV": {"HSE06": 4.75, "DD-r²SCAN": 5.8, "HISS": 5.34, "r²SCAN": 4.07}, "distance_between_the_minima_u½Å": {"HSE06": 0.97, "DD-r²SCAN": 0.99, "HISS": 0.98, "r²SCAN": 0.98}, "longest_move_of_an_atom_Å": {"HSE06": 0.08, "DD-r²SCAN": 0.08, "HISS": 0.08, "r²SCAN": 0.08}, "part_of_each_relaxation_energy_from_ions_beyond_the_cell_eV": 0.39, "states": [{"charge": 1, "net_spin_μB": 3, "structure_in_HSE06": "One Re lies on a 6-fold site of Al, with 6 O at 1.97 to 2.01 Å.", "relaxation_energy_eV": {"HSE06": 1.09, "DD-r²SCAN": 1.15, "HISS": 1.14, "r²SCAN": 1.07}, "phonon_energy_meV": {"HSE06": 79, "DD-r²SCAN": 81, "HISS": 82, "r²SCAN": 77}, "Huang_Rhys_factor": {"HSE06": 12.0, "DD-r²SCAN": 13.0, "HISS": 13.0, "r²SCAN": 12.0}}, {"charge": 0, "net_spin_μB": 2, "structure_in_HSE06": "One Re lies on a 6-fold site of Al, with 6 O at 2.00 to 2.07 Å.", "relaxation_energy_eV": {"HSE06": 1.06, "DD-r²SCAN": 1.13, "HISS": 1.12, "r²SCAN": 1.05}, "phonon_energy_meV": {"HSE06": 77, "DD-r²SCAN": 79, "HISS": 80, "r²SCAN": 75}, "Huang_Rhys_factor": {"HSE06": 12.0, "DD-r²SCAN": 13.0, "HISS": 13.0, "r²SCAN": 12.0}}], "electron_capture": {"reaction": "Re_Al(+1) + e⁻ → Re_Al(0)", "centre": "attractive", "energy_released_eV": {"HSE06": 3.37, "DD-r²SCAN": 4.34, "HISS": 4.11, "r²SCAN": 3.08}, "barrier_rests_on_an_extended_curve_in": "HSE06, DD-r²SCAN, HISS and r²SCAN", "Marcus's_barrier_eV": {"HSE06": 1.22, "DD-r²SCAN": 2.26, "HISS": 1.95, "r²SCAN": 0.97}, "emitted_light_eV": {"HSE06": 2.3, "DD-r²SCAN": 3.22, "HISS": 2.99, "r²SCAN": 2.04}, "its_width_at_0_K_eV": {"HSE06": 0.72, "DD-r²SCAN": 0.74, "HISS": 0.74, "r²SCAN": 0.71}, "absorbed_light_that_frees_the_carrier_eV": {"HSE06": 4.45, "DD-r²SCAN": 5.49, "HISS": 5.25, "r²SCAN": 4.16}, "doubts_on_the_cross_section": "In HSE06 the capture releases over three times its relaxation energy, where one vibration gives far too little, and other routes usually take over. With the coupling at Re_Al(+1) instead, HSE06 gives 2.8e-24 cm². An attractive centre often captures much faster through its hydrogen-like states.", "direct_multiphonon_cross_section_at_300_K_cm²": {"HSE06": 3.2e-22, "DD-r²SCAN": "under 1e-24", "HISS": "under 1e-24", "r²SCAN": 5.3e-21}, "in_HSE06": {"coupling_eV_per_u½Å": 0.02, "coupling_taken_at": "Re_Al(0)", "Sommerfeld_factor_at_300_K": 10.0, "coefficient_at_300_K_cm³_per_s": 6e-15, "cross_section_cm²": {"150 K": 3.7e-22, "450 K": 6.8e-22}, "its_activation_energy_near_300_K_eV": 0.02}}, "hole_capture": {"reaction": "Re_Al(0) + h⁺ → Re_Al(+1)", "centre": "neutral", "energy_released_eV": {"HSE06": 4.75, "DD-r²SCAN": 5.8, "HISS": 5.34, "r²SCAN": 4.07}, "barrier_on_the_curves_eV": {"HSE06": "over 2.5", "DD-r²SCAN": "over 2.5", "HISS": "over 2.5"}, "Marcus's_barrier_eV": {"HSE06": "over 2.5", "DD-r²SCAN": "over 2.5", "HISS": "over 2.5", "r²SCAN": 2.14}, "emitted_light_eV": {"HSE06": 3.66, "DD-r²SCAN": 4.66, "HISS": 4.19, "r²SCAN": 3.0}, "its_width_at_0_K_eV": {"HSE06": 0.73, "DD-r²SCAN": 0.75, "HISS": 0.75, "r²SCAN": 0.72}, "absorbed_light_that_frees_the_carrier_eV": {"HSE06": 5.81, "DD-r²SCAN": 6.93, "HISS": 6.46, "r²SCAN": 5.11}, "doubts_on_the_cross_section": "In HSE06 the capture releases over three times its relaxation energy, where one vibration gives far too little, and other routes usually take over. The coupling is that of one of several orbitals of nearly the same energy, so the carrier's own may differ.", "direct_multiphonon_cross_section_at_300_K_cm²": {"HSE06": "under 1e-24", "DD-r²SCAN": "under 1e-24", "HISS": "under 1e-24", "r²SCAN": "under 1e-24"}, "in_HSE06": {"coupling_eV_per_u½Å": 0.0099, "coupling_taken_at": "Re_Al(+1)", "Sommerfeld_factor_at_300_K": 1.0}}, "agreement_between_methods": {"the_level_lies": {"in the gap's upper half": "HSE06, DD-r²SCAN, HISS and r²SCAN"}, "the_lower_barrier_on_the_curves_is": {"the electron's": "HSE06, HISS and r²SCAN", "neither, within 0.05 eV or both too high": "DD-r²SCAN"}, "the_electron's_capture_is": {"inverted": "HSE06, DD-r²SCAN, HISS and r²SCAN"}, "the_hole's_capture_is": {"inverted": "HSE06, DD-r²SCAN, HISS and r²SCAN"}, "range_of_λ_among_the_hybrids_as_percent_of_its_mean": 6}, "atoms_in_HSE06": {"orbital_that_takes_the_carrier": "By Löwdin's projections at x = 0.5 and one k-point, which can make like atoms differ, it has 82% on Re1 (mostly d), and 0% on the half of the atoms that is furthest from the defect.", "bonds_and_near_distances_that_change_most_Å_from_+1_to_0": ["O3–Re1 1.973 → 2.054", "O1–Re1 1.973 → 2.041", "O1–Al2 1.950 → 1.886", "O3–Al3 1.950 → 1.888", "O5–Re1 2.014 → 2.074", "Al1–O3 2.015 → 1.955"], "columns": "atom | place at x = 0, in Å from the defect's middle | move to x = 1, in Å | moments at x = 0 and 1, in μB | Bader charges likewise", "nearest_atoms": ["Re1 | 0.00 0.00 0.00 | 0.01 0.02 0.00 | 2.25 1.54 | 2.31 1.79", "O1 | -0.78 1.56 0.91 | -0.03 0.07 0.03 | 0.11 0.05 | -1.54 -1.60", "O2 | 1.75 -0.10 0.91 | 0.04 -0.01 0.02 | 0.11 0.09 | -1.54 -1.59", "O3 | -0.96 -1.46 0.91 | -0.05 -0.04 0.02 | 0.11 0.04 | -1.54 -1.60", "O4 | 0.73 1.32 -1.33 | 0.02 0.03 -0.06 | 0.07 0.04 | -1.56 -1.60", "O5 | 0.78 -1.29 -1.33 | 0.01 -0.03 -0.05 | 0.07 0.03 | -1.56 -1.60", "O6 | -1.51 -0.03 -1.33 | 0.00 0.01 -0.01 | 0.07 0.07 | -1.56 -1.59", "Al1 | -2.45 -1.42 -0.44 | 0.04 0.02 0.02 | 0.02 0.01 | 2.59 2.59", "Al2 | -0.01 2.77 2.23 | -0.02 0.00 -0.01 | 0.01 0.01 | 2.59 2.59", "Al3 | -2.40 -1.39 2.23 | 0.01 0.00 -0.01 | 0.01 0.00 | 2.59 2.59"]}, "curves_in_HSE06": {"columns": "x | Q in u½Å | the cell's energy in eV above its own minimum, of Re_Al(+1) | of Re_Al(0). Brackets mark a point that the curve leaves out, as one charge's electrons are changing their state there or before it, and a dash one that wasn't obtained.", "points": ["-1.88 | -1.82 | 2.606 | –", "-1.39 | -1.35 | 1.405 | –", "-0.92 | -0.89 | 0.604 | –", "-0.45 | -0.43 | 0.142 | (1.378)", "0.00 | 0.00 | 0.000 | 0.669", "0.25 | 0.24 | 0.044 | 0.377", "0.50 | 0.49 | 0.175 | 0.168", "0.75 | 0.73 | 0.391 | 0.042", "1.00 | 0.97 | 0.692 | 0.000", "1.46 | 1.41 | 1.454 | 0.140", "1.95 | 1.89 | 2.569 | 0.599", "2.45 | 2.37 | 4.022 | 1.398", "2.98 | 2.89 | 5.884 | 2.598"]}, "host_crystal": {"primitive_cell_Å": ["-4.7596 0.0000 0.0000", "2.3798 -4.1219 0.0000", "-2.3798 1.3740 4.3321"], "supercell_matrix": [[-2, -3, -1], [0, 2, -1], [3, 0, -1]], "nearest_image_Å": 12.7, "means_over_directions_in_r²SCAN": {"optical_permittivity": 3.1, "static_permittivity": 10.1, "mean_longitudinal_optical_phonon_meV": 108}, "masses_of_one_band_and_valley_in_HSE06": {"electron": {"density_of_states": 0.38, "harmonic_mean": 0.38}, "hole": {"density_of_states": 2.1, "harmonic_mean": 0.9}}}, "run_times": ["HSE06 relaxation and search for lower electronic states in our DFT code, 3 runs (190 atoms): 19 to 93 s each on one H100.", "HSE06 in our DFT code: both charges' relaxations, the points of both curves, and the searches for lower electronic states (190 atoms): 260 s on one H100.", "HSE06 relaxation of the perfect supercell, and band edges in the primitive cell, in our DFT code (190 atoms): 22 s on one H200.", "HSE06 electron–phonon couplings with the band edges in our DFT code (190 atoms): 159 s on one H100.", "DD-r²SCAN in our DFT code: both charges' relaxations, the points of both curves, and the searches for lower electronic states (190 atoms): 365 s on one H100.", "DD-r²SCAN relaxation of the perfect supercell, and band edges in the primitive cell, in our DFT code (190 atoms): 14 s on one H200.", "HISS in our DFT code: both charges' relaxations, the points of both curves, and the searches for lower electronic states (190 atoms): 344 s on one H100.", "HISS relaxation of the perfect supercell, and band edges in the primitive cell, in our DFT code (190 atoms): 28 s on one H200.", "r²SCAN in our DFT code: both charges' relaxations, the points of both curves, and the searches for lower electronic states (190 atoms): 1,040 s on 32 vCPUs (AMD EPYC 9755).", "r²SCAN relaxation of the perfect supercell, and band edges in the primitive cell, in our DFT code (190 atoms): 12 s on 32 vCPUs (AMD EPYC)."]}